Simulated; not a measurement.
{"fragment": "NH2N", "formula": "H2N2", "face": "Mo(110)", "about": "Part of a network of reactions for the thermal atomic layer deposition of Mo on itself. The slab was cut from the crystal at rev-vdW-DF2's lattice (a = 3.149 Å), and is 6.7 Å thick, with its lowest 50% of atoms held. In rev-vdW-DF2's tests of this slab with Cl, CO and an adatom, a finer k-mesh than the energies' moved an energy of adsorption by up to 0.03 eV (1.5%), a wider cell (where the site was the same) by 0.02 eV (0.8%), and more held layers by 0.02 eV (0.9%), where the percentages are of those energies' mean size. ", "method": "Plane-wave PAW DFT. rev-vdW-DF2 made the structures and vibrations, from starts that learned potentials proposed, and r²SCAN+rVV10, optB88-vdW and RPBE are single points on those structures. optB88-vdW is close kin to rev-vdW-DF2, so their agreement shows little, and RPBE has no dispersion, so it binds large fragments too weakly. A star marks what is adsorbed. Each fragment is alone in its cell on a clean face, where a film that grows is crowded and rough. Energies are electronic, with no zero-point energy unless they say so. The slab is Mo64, with its lowest 32 atoms held, in a cell of 1.12 nm² by 22.5 Å, with a dipole correction. Its k-mesh is 2×2 shifted for structures and 3×3 for energies, which are extrapolated from a Gaussian smearing of 0.2 eV. Each energy had a search for lower electronic states. rev-vdW-DF2's also tested for a magnet, and the other methods have spin only where it found one. Free molecules and solids were relaxed in rev-vdW-DF2 too, in cells and meshes of their own, and each method has one cutoff for them and the slab. Atoms count as bonded within 1.22 times the sum of their covalent radii plus 0.1 Å, and hollows of different stacking aren't told apart. Wavenumbers are with the slab held still, so by the reduced mass the stretch of a bond to one of its atoms is too low, by up to about half where that atom is much the lighter.", "search": "The learned potential PET-MAD relaxed 40 starts, which were made by docking it at random sites. It then tried 16 changes to the lowest. Another learned potential relaxed 96 more starts. DFT relaxed 4 of the proposed structures.", "known_errors": ["Against 9 binding energies of H, O and small molecules on Ru, Rh and Ir, derived from measurements, the mean absolute error was 0.33 eV (29% of the mean size) in rev-vdW-DF2, 0.49 (43%) in r²SCAN+rVV10, 0.33 (29%) in optB88-vdW and 0.29 (25%) in RPBE. In rev-vdW-DF2, all of them were too strong. RPBE's error is mostly that of NH₃ and two alkanes, which it binds too weakly or not at all. In rev-vdW-DF2, 7 differences between them of over 0.2 eV (0.61 on average) were 25% off, and 100% had the right sign. So rev-vdW-DF2 missed our pass mark (0.2 eV and 25%, with differences under 50% off and 85% right in sign). Trends between faces are barely tested. No measured case had a halogen, a precursor or a large ligand, or was on Mo or a compound.", "A random 75 early fragments were searched again, about three times as hard and from another seed. In rev-vdW-DF2 that found a state over 0.1 eV lower (3% of a mean formation energy) in 6 of them, by at most 0.8 eV. The larger ones among them had had about 50 to 65 starts on PET-MAD, where later ones have 112."], "formation_energy_eV": {"reaction": "2 NH3(g) → NH2N* + 2 H2(g)", "rev-vdW-DF2": -0.33, "r²SCAN+rVV10": -0.26, "optB88-vdW": -0.35, "RPBE": 0.54, "range": "0.89 eV, 241% of their mean size (0.09 eV without RPBE)", "signs": "differ, but only by RPBE's"}, "in_rev-vdW-DF2": {"bonded": "N to 3 Mo; N to 1 Mo", "bonds_to_the_slab_Å": {"N1–Mo(s)": [2.04, 2.07, 2.19], "N2–Mo(s)": [2.24]}, "own_bonds_Å": {"N1–N2": 1.41, "N2–H3": 1.03, "N2–H4": 1.03}, "bader_charge_e": -0.82, "bader_charges_e": {"N1": -0.89, "N2": -0.72, "H3": 0.39, "H4": 0.4}, "work_function_eV": {"clean": 4.84, "with_it": 4.22}, "d_band_centre_of_the_bonded_atoms_when_clean_eV": -0.21, "largest_move_of_a_slab_atom_Å": 0.15, "wavenumbers_cm-1": "168 242 328 425 448 575 837 1052 1179 1544 3297 3405", "poses_and_their_eV_above_it_on_the_structures_mesh": [["N to 3 Mo; N to 1 Mo", 0.0], ["N to 3 Mo; N to 1 Mo", 0.15], ["N to 3 Mo", 0.4]], "structure_Å": "N1 0.00 0.00 1.32; N2 -0.95 -0.52 2.22; H3 -1.42 0.20 2.78; H4 -0.57 -1.28 2.80; Mo(s) -1.58 -0.91 0.11; Mo(s) 1.27 -1.02 0.05; Mo(s) 0.19 1.62 0.10"}, "run_times": ["a search for a fragment's poses with the learned potential PET-MAD (68 atoms): 100 s on 16 vCPUs (AMD EPYC).", "relaxations with a learned potential, and not DFT (68 atoms): 9 s on one shared H100.", "rev-vdW-DF2 relaxation of a slab, 5 runs (64 to 68 atoms): 29 to 133 s each on 16 vCPUs (AMD EPYC).", "rev-vdW-DF2 single point on a slab, with a search for lower electronic states, 3 runs (64 to 68 atoms): 19 to 370 s each on 16 vCPUs (AMD EPYC).", "r²SCAN+rVV10 single point on a slab, with a search for lower electronic states, 2 runs (64 to 68 atoms): 123 to 202 s each on 16 vCPUs (AMD EPYC).", "optB88-vdW single point on a slab, with a search for lower electronic states, 2 runs (64 to 68 atoms): 37 to 50 s each on 16 vCPUs (AMD EPYC).", "RPBE single point on a slab, with a search for lower electronic states, 2 runs (64 to 68 atoms): 32 to 45 s each on 16 vCPUs (AMD EPYC).", "rev-vdW-DF2 force constants of an adsorbate by finite differences in the DFT code (68 atoms): 351 s on 16 vCPUs (AMD EPYC)."]}